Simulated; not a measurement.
{"formula": "SbAs3Se6", "space_group": "P2_1/m", "property": "point defect", "of": {"defect": "Ge on As's site", "site": ["As", "2e", 0.9143, 0.25, 0.1488]}, "method": {"name": "r²SCAN+rVV10 supercell at one k-point, searched from several starting structures in PBEsol, corrected for its size, and set against HSE06's band edges", "program": "VASP 6.6.1, with our DFT code for the band edges and the permittivity, and pydefect 0.10.1 for the correction", "known_error": "Twenty donors' levels were 0.15 eV from measured ones on average, but the seven deeper than 0.1 eV were 0.4 off and the worst 1.4; formation energies were 0.5 eV off for Schottky and Frenkel pairs, nearly all in halides, and a like calculation of neutral oxygen vacancies was 0.8 eV off."}, "notes": ["Charges from +1 to −1 were calculated, in a supercell of 60 atoms whose images lie 11.4 Å apart. There, at one mean-value k-point, away from Γ, VASP relaxed nine defect structures with PBEsol, and then, with r²SCAN+rVV10, the best at each charge that the defect held. A relaxation stops, often at its first step in the second functional, once it is predicted to gain under 4 meV more in the first or 8 meV in the second, and that gain is counted. One that runs out of steps may have up to 50 meV left. The size correction (after Kumagai and Oba) uses a static permittivity of 16 to 118 by axis. Of three sites it is on the one that is lowest at a charge of −1, by 0.03 and 0.25 eV in PBEsol. Its other charges were started only there, and on another site its levels may differ.", "The remaining notes are on the crystal's structure and ground state.", "Without spin–orbit coupling, a narrow gap in r²SCAN+rVV10 of a compound of Sb, Te, Hg or Tl can be too wide as well as too narrow."], "caution": "Some of these results are doubtful; see the notes after them.", "values": {"host_band_gap_eV": 0.94, "stable_charges": [0, -1], "transition_levels": [{"charges": "0/-1", "above_valence_band_eV": 0.04, "below_conduction_band_eV": 0.91}], "formation_energy_with_fermi_level_at_valence_band_top_eV": {"+1": 0.94, "0": 0.71, "-1": 0.75}, "formation_energy_with_fermi_level_in_mid_gap_eV": 0.28, "growth_for_these_energies": {"favours_the_defect": "most", "chemical_potentials_from_elements_at_0_K_eV": {"Ge": -0.45, "As": 0.0}, "in_equilibrium_with": ["the phases into which the crystal would decompose, in its place", "elemental As", "solid Sb₂Se₃ from the Materials Project", "solid GeSe₂ from the Materials Project"]}, "unpaired_electrons": {"0": 1, "-1": 0}}, "structure": {"cell": {"a": 11.642, "b": 3.809, "c": 12.126, "beta": 107.32}, "sites": [["Sb", "2e", 0.1679, 0.25, 0.4781], ["As", "2e", 0.3645, 0.25, 0.947], ["As", "2e", 0.5882, 0.25, 0.6299], ["As", "2e", 0.9143, 0.25, 0.1488], ["Se", "2e", 0.14, 0.25, 0.9928], ["Se", "2e", 0.2532, 0.25, 0.2959], ["Se", "2e", 0.5602, 0.25, 0.8944], ["Se", "2e", 0.6041, 0.25, 0.437], ["Se", "2e", 0.7385, 0.25, 0.2149], ["Se", "2e", 0.984, 0.25, 0.6312]], "relaxed_in": "r²SCAN+rVV10", "starting_structure": "a calculated one from the Alexandria database"}, "ground_state": {"method": "r²SCAN+rVV10", "program": "our DFT code", "energy_above_hull_meV_per_atom": 27, "magnetic_order": "none"}, "notes_on_the_results": {"notes": ["Aligned by the mean electrostatic potential, HSE06's valence-band top lies 0.15 eV below r²SCAN+rVV10's, and its conduction-band bottom 0.18 eV above r²SCAN+rVV10's, whose gap is 0.62 eV with the supercell's settings. These values leave out spin–orbit coupling, which narrows the ground state's gap by 0.02 eV. Unless it is said below, a deep level stays put while those edges move, so its depth changes by that edge's shift.", "No positive state was found to be stable in the gap (though the crossing (+1/0) lies only 0.23 eV inside the valence band).", "At a charge of −1, it has 3 Se at 2.56 to 2.65 Å, where As had 3 Se at 2.41 to 2.52 Å. At a charge of 0, with one unpaired electron and 54% of the atoms' spin on one Ge and three Se, it has 3 Se at 2.47 to 2.58 Å, where As had 3 Se at 2.41 to 2.52 Å.", "These energies put the crystal 27 meV per atom above its competing phases of other formulas, which is within the functional's error, so it is taken as level with them, which narrows the chemical potentials' range or fixes them.", "With the Fermi level less than 0.19 eV below the conduction-band bottom its energy is below zero, so it would form until it had pushed the Fermi level back.", "At a charge of +1, where it isn't stable, the last carriers may be the band's own, which only so small a cell holds near the defect. Only the nearest neighbours are listed, so longer bonds may be left out."]}, "run_times": {"this_property": ["Our DFT code, r²SCAN single point (20 atoms, 18 k-points): 13 s on 4 vCPUs (AMD EPYC).", "Our DFT code, r²SCAN single point (20 atoms, 72 k-points): 13 s on 16 vCPUs (AMD EPYC).", "Our DFT code, r²SCAN single point with band energies, 3 runs (20 atoms, 48 k-points): from 11 s (bands at 24 k-points) to 31 s (bands at 92 k-points) on 16 vCPUs (AMD EPYC), summing to 55 s.", "Our DFT code, r²SCAN single point with band energies (20 atoms, 42 k-points, bands at 4 k-points): 30 s on 4 vCPUs (AMD EPYC).", "Our DFT code, HSE06 single point with band energies (20 atoms, 36 k-points, bands at 5 k-points): 81 min on 32 vCPUs (AMD EPYC).", "Our DFT code, r²SCAN DFPT Γ-point phonons, permittivity and Born charges with their ground state (20 atoms, 72 k-points, further k-points of its own for the field's response): 9.3 min on 16 vCPUs (AMD EPYC).", "Our DFT code, r²SCAN DFPT Γ-point phonons with their ground state (20 atoms, 320 k-points): 11 min on 16 vCPUs (AMD EPYC).", "pydefect, finite-size charge corrections, 11 runs: 2 to 3 s each on 4 vCPUs, summing to 27 s.", "Its runs, timed or not, include those on the perfect crystal, and any on an element, but not those behind its hull of competing phases."]}}